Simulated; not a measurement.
{"material": "TiB₂ on InAs(110)", "family": "semiconductors under one contact", "design": {"semiconductor": "InAs", "face": "(110)", "contact": "TiB2"}, "name": "TiB₂ on InAs(110)", "semiconductor": "InAs", "semiconductor_face": "(110)", "contact": "TiB2", "contact_structure": "AlB₂ type", "contact_space_group": "P6/mmm", "spin": "none, so any magnetic order is left out", "terminating_element": null, "segregated_element": null, "method": "Periodic cells of alternating semiconductor and contact, each with two interfaces and its own orientation of the contact, which takes the strain. The learned potential PET-MAD chose each cell's endings and arrangement. Our DFT code then relaxed all but the semiconductor's middle in r²SCAN (PAW, 480 eV). A barrier joins r²SCAN's Fermi level to the bulk's HSE06 band edges through the electrostatic potential in that middle, with spin–orbit coupling in the valence edge. It and the interface energy are means of the cell's two interfaces. The interface energy is against the bulk semiconductor and the strained contact, whose strain energy is the learned potential's, at the chemical potentials given, which are in the middle of any range that is left free, and against the pure element for any added atoms. That with no reservoir has each cell at the potentials that favour it least, of those that the two crystals allow. A relaxation has settled once its forces are under 0.12 eV/Å and the next step promises under 0.03 eV, or once they are under 0.35 eV/Å and two steps have gained under 0.03 eV.", "check_against_measurements": {"summary": "The calculated electron barriers were compared with 84 published values, for cleanly laid metals and a few silicides on 16 semiconductors, and their difference between two semiconductors under one contact was 0.42 eV off (root mean square), or 0.38 eV without two partly finished cases. Diamond, SiC, GaN and ZnO were then set aside, as their barriers had been 0.6 to 1.2 eV off in separate checks of changing the contact, and on the other eleven it was 0.30 eV off, against 0.58 eV for predicting none, with barriers that were 0.16 eV too low on average, and nearly 0.4 eV on ZnS, ZnTe and CdTe. The difference between two contacts on one III–V crystal was worse than predicting none, and so was that between two nitrides or other such compounds on Si or Ge. On Ge, counting a later comparison, six of the seven contacts that were calculated under 0.35 eV measure 0.49 to 0.60. The ordered alloys, InAs, GaSb, AlSb, AlP, BP, BAs, BeTe, CdSe, the polar faces of CdS, compound contacts on any of these but Si and Ge, hole barriers, interface energies and the effect of changing the face are unchecked.", "properties": {"electron barrier": {"bar": "missed, with an error in a change of 0.42 eV, against a bar of 0.40 and 1.50 for predicting no change, once two partly finished cases are counted", "least_change_taken_as_resolved": "0.45 eV"}}, "failed": {"a barrier's change between two contacts on one III–V crystal": "an error in a change of 0.22 eV, against a bar of 0.40 and 0.17 for predicting no change", "a barrier's change between two nitrides or other such compounds on Si or Ge": "an error in a change of 0.36 eV, against a bar of 0.40 and 0.26 for predicting no change"}}, "notes": ["with one cell, the barrier is that of the arrangement found, and another search could give a different one", "arsenic's chemical potential is against its layers as r²SCAN relaxed them, which lie much further apart than in grey arsenic", "every interface is clean and at 0 K; the search lets the outer 3 to 4 Å of each crystal mix, which for a reactive metal can take up most or all of the contact, as that may be only 11 Å thick", "the search is short and can miss the lowest arrangement, and the barriers have no image lowering or band bending", "the k-mesh is shifted to leave out the zone's centre, so states at a band's very edge aren't sampled; a negative barrier means that the Fermi level lies in the band, and its size is rough", "VASP supplied the band edges' small steps from the k-mesh to the true extrema, and the spin–orbit shift"], "caution": "Some of these results are doubtful; see the notes after them.", "electron_barrier_eV": -0.43, "hole_barrier_eV": 0.68, "hse06_band_gap_eV": 0.25, "interface_energy_J_per_m2": 2.06, "interface_energy_with_no_reservoir_J_per_m2": 3.46, "values_are": "means over the cells", "cells_without_a_result": 0, "barrier_standard_error_eV": 0.14, "barrier_standard_error_is": "from the 0.14 eV by which such a contact's cells usually scatter", "chemical_potentials_against_the_elements_eV": {"In": -0.39, "As": -0.39, "Ti": -1.68, "B": -0.84}, "cells": [{"contact_face": "(10-10)", "contact_strains_percent": [1.0, 0.5], "area_angstrom2": 79.1, "formula": "As42B80In41Ti48", "electron_barrier_eV": -0.43, "hole_barrier_eV": 0.68, "interface_energy_J_per_m2": 2.06, "rough_electron_barriers_at_the_semiconductors_upper_and_lower_faces_from_the_field_in_its_middle_eV": [-0.35, -0.52], "k_mesh": [4, 2, 1], "largest_force_eV_per_angstrom": 0.098, "relaxation_settled": true, "thickest_mixed_layer_angstrom": 0.0, "contact_atoms": 128, "contact_atoms_over_3.6_angstrom_from_the_semiconductors": 88, "structure_from_the_learned_potential": {"lattice_angstrom": [[0.0, 6.108, 0.0], [-12.957, 0.0, 0.0], [6.216, 0.471, 43.682]], "species": ["Ti", "Ti", "Ti", "Ti", "Ti", "Ti", "Ti", "Ti", "B", "B", "B", "B", "B", "B", "B", "B", "B", "B", "B", "B", "B", "B", "B", "B", "Ti", "Ti", "Ti", "Ti", "Ti", "Ti", "Ti", "Ti", "As", "As", "As", "As", "As", "In", "In", "In", "In", "In", "In", "As", "As", "As", "As", "As", "As", "In", "In", "In", "In", "As", "As", "In", "In", "As", "In", "As", "In", "As", "In", "As", "In", "As", "In", "As", "In", "As", "In", "As", "In", "As", "In", "As", "In", "As", "In", "As", "In", "As", "In", "As", "In", "As", "In", "As", "In", "As", "In", "As", "In", "As", "As", "In", "In", "In", "As", "As", "In", "As", "In", "As", "In", "As", "In", "In", "As", "In", "In", "In", "As", "As", "As", "Ti", "Ti", "Ti", "Ti", "Ti", "Ti", "Ti", "Ti", "B", "B", "B", "B", "B", "B", "B", "B", "B", "B", "B", "B", "B", "B", "B", "B", "Ti", "Ti", "Ti", "Ti", "Ti", "Ti", "Ti", "Ti", "B", "B", "B", "B", "B", "B", "B", "B", "B", "B", "B", "B", "B", "B", "B", "B", "Ti", "Ti", "Ti", "Ti", "Ti", "Ti", "Ti", "Ti", "B", "B", "B", "B", "B", "B", "B", "B", "B", "B", "B", "B", "B", "B", "B", "B", "Ti", "Ti", "Ti", "Ti", "Ti", "Ti", "Ti", "Ti", "B", "B", "B", "B", "B", "B", "B", "B", "B", "B", "B", "B", "B", "B", "B", "B"], "cartesian_positions_angstrom": [[-4.844, 2.468, -18.732], [-8.088, 2.468, -18.728], [-1.609, 5.525, -18.731], [-11.325, 5.525, -18.727], [-1.61, 2.472, -18.722], [-11.325, 2.472, -18.719], [-4.841, 5.522, -18.724], [-8.09, 5.522, -18.72], [-6.465, 0.942, -17.85], [-6.465, 3.988, -17.848], [-3.227, 0.942, -17.852], [-9.707, 0.942, -17.846], [-3.227, 3.995, -17.848], [-9.706, 3.994, -17.842], [0.01, 0.941, -17.839], [0.01, 4.004, -17.836], [0.012, 5.529, -17.017], [-6.463, 2.464, -17.012], [-3.226, 5.521, -17.012], [-9.705, 5.52, -17.007], [-3.214, 2.469, -16.997], [-9.717, 2.468, -16.989], [-6.464, 5.515, -16.985], [0.012, 2.472, -16.966], [-4.833, 0.952, -16.18], [-8.097, 0.95, -16.179], [-4.837, 3.97, -16.17], [-1.625, 0.921, -16.165], [-8.093, 3.97, -16.168], [-11.311, 0.92, -16.162], [-11.322, 4.025, -16.155], [-1.614, 4.026, -16.157], [-6.467, 5.541, -14.821], [0.008, 2.47, -14.801], [0.011, 5.52, -14.712], [-3.288, 5.532, -14.616], [-9.648, 5.525, -14.619], [-9.632, 2.564, -14.078], [-3.31, 2.569, -14.078], [-6.472, 2.499, -14.051], [0.008, 0.164, -12.015], [-4.18, 5.962, -11.846], [-8.75, 5.954, -11.851], [-10.714, 1.622, -11.833], [-2.217, 1.632, -11.836], [-6.466, 1.258, -11.733], [0.004, 4.684, -9.838], [-8.617, 4.496, -9.693], [-4.33, 4.497, -9.695], [-6.474, 2.953, -9.696], [-2.112, 3.109, -9.648], [-10.836, 3.109, -9.652], [0.003, 6.096, -7.561], [-2.142, 1.518, -7.56], [-10.809, 1.52, -7.563], [-8.641, 6.104, -7.551], [-4.312, 6.102, -7.552], [-6.475, 1.493, -7.528], [-10.797, 3.054, -5.399], [0.0, 4.581, -5.399], [-6.478, 3.054, -5.399], [-8.638, 4.581, -5.399], [-2.16, 3.054, -5.399], [-4.319, 4.581, -5.399], [-8.638, 0.0, -3.239], [-10.797, 1.527, -3.239], [-4.319, 0.0, -3.239], [-6.478, 1.527, -3.239], [0.0, 0.0, -3.239], [-2.16, 1.527, -3.239], [-6.478, 3.054, -1.08], [-8.638, 4.581, -1.08], [-2.16, 3.054, -1.08], [-4.319, 4.581, -1.08], [-10.797, 3.054, -1.08], [0.0, 4.581, -1.08], [-4.319, 0.0, 1.08], [-6.478, 1.527, 1.08], [0.0, 0.0, 1.08], [-2.16, 1.527, 1.08], [-8.638, 0.0, 1.08], [-10.797, 1.527, 1.08], [-2.16, 3.054, 3.239], [-4.319, 4.581, 3.239], [-10.797, 3.054, 3.239], [0.0, 4.581, 3.239], [-6.478, 3.054, 3.239], [-8.638, 4.581, 3.239], [0.0, 0.0, 5.399], [-2.16, 1.527, 5.399], [-8.638, 0.0, 5.399], [-10.797, 1.527, 5.399], [-4.319, 0.0, 5.399], [-6.478, 1.527, 5.399], [-4.336, 4.512, 7.493], [-6.523, 3.062, 7.508], [-10.794, 3.083, 7.526], [-2.159, 3.036, 7.576], [-0.005, 4.591, 7.583], [-8.645, 4.64, 7.64], [-4.281, 5.902, 9.692], [-6.329, 1.56, 9.685], [-8.605, 0.194, 9.748], [-10.856, 1.615, 9.745], [-0.061, 6.078, 9.774], [-2.226, 1.499, 9.787], [-6.162, 3.532, 11.476], [-10.664, 3.498, 11.643], [-8.398, 4.78, 12.023], [-0.396, 4.557, 12.242], [-3.547, 4.561, 12.347], [-3.196, 1.528, 12.354], [-0.352, 1.407, 13.136], [-6.595, 1.34, 13.178], [-10.014, 1.317, 13.197], [-8.333, 2.993, 14.408], [-8.322, 5.953, 14.436], [-5.044, 2.969, 14.496], [-11.638, 2.978, 14.498], [-11.612, 5.952, 14.511], [-1.9, 2.999, 14.542], [-5.056, 5.985, 14.54], [-1.921, 5.967, 14.545], [-6.701, 4.472, 15.294], [-9.97, 4.469, 15.29], [-0.273, 1.416, 15.323], [-9.968, 1.423, 15.322], [-6.715, 1.427, 15.328], [-3.488, 1.422, 15.36], [-0.27, 4.474, 15.354], [-3.489, 4.474, 15.38], [-6.718, 2.958, 16.162], [-9.964, 2.955, 16.156], [-9.962, 5.99, 16.163], [-6.72, 5.992, 16.172], [-0.268, 2.949, 16.191], [-0.267, 5.995, 16.192], [-3.49, 2.944, 16.215], [-3.49, 6.005, 16.222], [-8.345, 1.421, 17.034], [-11.589, 1.418, 17.047], [-8.344, 4.47, 17.047], [-5.108, 1.421, 17.069], [-1.876, 1.419, 17.076], [-11.589, 4.471, 17.062], [-5.108, 4.473, 17.078], [-1.873, 4.472, 17.089], [-6.732, 2.946, 17.946], [-3.493, 2.946, 17.982], [-0.252, 2.942, 17.964], [-9.964, 2.944, 17.939], [-6.732, 6.0, 17.949], [-3.493, 6.002, 17.985], [-0.252, 6.003, 17.964], [-9.964, 6.0, 17.94], [-6.733, 1.419, 18.817], [-3.492, 1.419, 18.841], [-0.25, 1.417, 18.829], [-9.966, 1.418, 18.81], [-6.733, 4.471, 18.819], [-3.493, 4.472, 18.841], [-0.249, 4.471, 18.827], [-9.965, 4.47, 18.811], [-5.113, 6.0, 19.701], [-1.869, 6.0, 19.704], [-11.585, 6.0, 19.688], [-8.349, 6.0, 19.687], [-5.113, 2.945, 19.7], [-1.869, 2.945, 19.704], [-11.585, 2.944, 19.688], [-8.349, 2.944, 19.686], [-6.733, 1.418, 20.572], [-3.492, 1.418, 20.585], [-0.249, 1.417, 20.577], [-9.967, 1.417, 20.565], [-6.733, 4.471, 20.572], [-3.492, 4.471, 20.585], [-0.248, 4.47, 20.576], [-9.967, 4.47, 20.564], [-6.732, 5.998, 21.445], [-3.492, 5.997, 21.451], [-0.249, 5.997, 21.446], [-9.968, 5.997, 21.437], [-6.732, 2.944, 21.445], [-3.492, 2.944, 21.452], [-0.249, 2.943, 21.448], [-9.968, 2.943, 21.438], [-5.111, 4.471, 22.327], [-1.869, 4.471, 22.327], [-11.586, 4.471, 22.32], [-8.349, 4.471, 22.32], [-5.112, 1.417, 22.326], [-1.87, 1.416, 22.326], [-11.586, 1.416, 22.319], [-8.349, 1.417, 22.32], [-6.731, 5.997, 23.198], [-3.492, 5.996, 23.198], [-0.25, 5.995, 23.195], [-9.968, 5.996, 23.189], [-6.731, 2.943, 23.197], [-3.492, 2.942, 23.199], [-0.25, 2.941, 23.197], [-9.968, 2.942, 23.19], [-6.731, 4.468, 24.067], [-3.492, 4.469, 24.061], [-0.25, 4.47, 24.06], [-9.968, 4.469, 24.054], [-6.731, 1.419, 24.066], [-3.492, 1.414, 24.06], [-0.25, 1.41, 24.06], [-9.967, 1.415, 24.053]]}, "structure_relaxed_in_r2scan": {"lattice_angstrom": [[0.0, 6.108, 0.0], [-12.957, 0.0, 0.0], [6.216, 0.486, 43.646]], "species": ["Ti", "Ti", "Ti", "Ti", "Ti", "Ti", "Ti", "Ti", "B", "B", "B", "B", "B", "B", "B", "B", "B", "B", "B", "B", "B", "B", "B", "B", "Ti", "Ti", "Ti", "Ti", "Ti", "Ti", "Ti", "Ti", "As", "As", "As", "As", "As", "In", "In", "In", "In", "In", "In", "As", "As", "As", "As", "As", "As", "In", "In", "In", "In", "As", "As", "In", "In", "As", "In", "As", "In", "As", "In", "As", "In", "As", "In", "As", "In", "As", "In", "As", "In", "As", "In", "As", "In", "As", "In", "As", "In", "As", "In", "As", "In", "As", "In", "As", "In", "As", "In", "As", "In", "As", "As", "In", "In", "In", "As", "As", "In", "As", "In", "As", "In", "As", "In", "In", "As", "In", "In", "In", "As", "As", "As", "Ti", "Ti", "Ti", "Ti", "Ti", "Ti", "Ti", "Ti", "B", "B", "B", "B", "B", "B", "B", "B", "B", "B", "B", "B", "B", "B", "B", "B", "Ti", "Ti", "Ti", "Ti", "Ti", "Ti", "Ti", "Ti", "B", "B", "B", "B", "B", "B", "B", "B", "B", "B", "B", "B", "B", "B", "B", "B", "Ti", "Ti", "Ti", "Ti", "Ti", "Ti", "Ti", "Ti", "B", "B", "B", "B", "B", "B", "B", "B", "B", "B", "B", "B", "B", "B", "B", "B", "Ti", "Ti", "Ti", "Ti", "Ti", "Ti", "Ti", "Ti", "B", "B", "B", "B", "B", "B", "B", "B", "B", "B", "B", "B", "B", "B", "B", "B"], "cartesian_positions_angstrom": [[-4.84, 2.456, -18.736], [-8.09, 2.455, -18.733], [-1.612, 5.513, -18.733], [-11.323, 5.513, -18.73], [-1.615, 2.459, -18.718], [-11.32, 2.459, -18.716], [-4.836, 5.509, -18.729], [-8.095, 5.509, -18.727], [-6.465, 0.93, -17.844], [-6.465, 3.97, -17.843], [-3.227, 0.934, -17.855], [-9.707, 0.934, -17.851], [-3.229, 3.979, -17.852], [-9.705, 3.978, -17.848], [0.01, 0.937, -17.827], [0.01, 3.987, -17.827], [0.01, 5.52, -17.021], [-6.464, 2.448, -16.993], [-3.22, 5.509, -17.028], [-9.712, 5.509, -17.024], [-3.213, 2.455, -16.999], [-9.72, 2.456, -16.994], [-6.465, 5.505, -16.989], [0.011, 2.461, -16.94], [-4.823, 0.914, -16.195], [-8.107, 0.913, -16.193], [-4.837, 3.976, -16.181], [-1.633, 0.892, -16.162], [-8.093, 3.976, -16.181], [-11.304, 0.892, -16.16], [-11.311, 4.034, -16.15], [-1.625, 4.034, -16.15], [-6.465, 5.532, -14.812], [0.008, 2.461, -14.759], [0.011, 5.505, -14.714], [-3.302, 5.5, -14.537], [-9.633, 5.496, -14.54], [-9.627, 2.537, -14.128], [-3.309, 2.54, -14.126], [-6.467, 2.491, -14.101], [0.01, 0.178, -12.072], [-4.158, 5.971, -11.861], [-8.776, 5.965, -11.864], [-10.71, 1.676, -11.843], [-2.224, 1.68, -11.842], [-6.468, 1.26, -11.758], [0.006, 4.717, -9.839], [-8.608, 4.527, -9.671], [-4.338, 4.528, -9.673], [-6.473, 2.959, -9.734], [-2.124, 3.142, -9.668], [-10.821, 3.141, -9.671], [0.004, 6.101, -7.577], [-2.14, 1.535, -7.563], [-10.81, 1.536, -7.564], [-8.636, 6.12, -7.557], [-4.314, 6.119, -7.558], [-6.475, 1.517, -7.529], [-10.797, 3.054, -5.399], [0.0, 4.581, -5.399], [-6.478, 3.054, -5.399], [-8.638, 4.581, -5.399], [-2.16, 3.054, -5.399], [-4.319, 4.581, -5.399], [-8.638, 0.0, -3.239], [-10.797, 1.527, -3.239], [-4.319, 0.0, -3.239], [-6.478, 1.527, -3.239], [0.0, 0.0, -3.239], [-2.16, 1.527, -3.239], [-6.478, 3.054, -1.08], [-8.638, 4.581, -1.08], [-2.16, 3.054, -1.08], [-4.319, 4.581, -1.08], [-10.797, 3.054, -1.08], [0.0, 4.581, -1.08], [-4.319, 0.0, 1.08], [-6.478, 1.527, 1.08], [0.0, 0.0, 1.08], [-2.16, 1.527, 1.08], [-8.638, 0.0, 1.08], [-10.797, 1.527, 1.08], [-2.16, 3.054, 3.239], [-4.319, 4.581, 3.239], [-10.797, 3.054, 3.239], [0.0, 4.581, 3.239], [-6.478, 3.054, 3.239], [-8.638, 4.581, 3.239], [0.0, 0.0, 5.399], [-2.16, 1.527, 5.399], [-8.638, 0.0, 5.399], [-10.797, 1.527, 5.399], [-4.319, 0.0, 5.399], [-6.478, 1.527, 5.399], [-4.331, 4.514, 7.463], [-6.506, 3.039, 7.557], [-10.796, 3.094, 7.55], [-2.156, 3.021, 7.608], [-0.011, 4.606, 7.573], [-8.629, 4.649, 7.64], [-4.165, 5.88, 9.686], [-6.279, 1.55, 9.74], [-8.578, 0.212, 9.773], [-10.854, 1.606, 9.75], [-0.096, 6.066, 9.815], [-2.214, 1.568, 9.843], [-6.128, 3.58, 11.541], [-10.719, 3.516, 11.639], [-8.422, 4.753, 12.009], [-0.43, 4.557, 12.249], [-3.532, 4.582, 12.302], [-3.33, 1.498, 12.485], [-0.373, 1.396, 13.145], [-6.591, 1.35, 13.197], [-10.015, 1.338, 13.223], [-8.336, 2.982, 14.433], [-8.325, 5.946, 14.442], [-5.055, 2.99, 14.493], [-11.63, 2.973, 14.506], [-11.618, 5.955, 14.536], [-1.89, 3.013, 14.534], [-5.054, 5.977, 14.538], [-1.91, 5.939, 14.551], [-6.698, 4.473, 15.311], [-9.975, 4.469, 15.312], [-0.272, 1.413, 15.33], [-9.971, 1.421, 15.33], [-6.716, 1.42, 15.324], [-3.485, 1.414, 15.335], [-0.278, 4.468, 15.377], [-3.48, 4.467, 15.392], [-6.721, 2.952, 16.169], [-9.965, 2.954, 16.169], [-9.965, 5.985, 16.173], [-6.72, 5.992, 16.178], [-0.264, 2.944, 16.202], [-0.265, 5.993, 16.205], [-3.485, 2.942, 16.208], [-3.488, 5.997, 16.218], [-8.345, 1.417, 17.044], [-11.592, 1.413, 17.059], [-8.344, 4.467, 17.06], [-5.101, 1.42, 17.066], [-1.879, 1.414, 17.078], [-11.595, 4.468, 17.079], [-5.103, 4.47, 17.082], [-1.88, 4.468, 17.108], [-6.73, 2.94, 17.937], [-3.494, 2.937, 17.969], [-0.251, 2.935, 17.96], [-9.964, 2.939, 17.936], [-6.729, 6.002, 17.941], [-3.493, 5.999, 17.973], [-0.252, 6.002, 17.962], [-9.963, 6.0, 17.937], [-6.73, 1.417, 18.808], [-3.494, 1.416, 18.831], [-0.25, 1.415, 18.825], [-9.963, 1.415, 18.804], [-6.731, 4.471, 18.806], [-3.492, 4.469, 18.831], [-0.25, 4.469, 18.821], [-9.965, 4.469, 18.804], [-5.113, 5.996, 19.693], [-1.87, 5.996, 19.7], [-11.586, 5.997, 19.689], [-8.347, 5.997, 19.68], [-5.112, 2.942, 19.689], [-1.87, 2.94, 19.697], [-11.585, 2.942, 19.682], [-8.348, 2.944, 19.68], [-6.733, 1.416, 20.562], [-3.494, 1.416, 20.574], [-0.246, 1.415, 20.569], [-9.965, 1.416, 20.556], [-6.732, 4.47, 20.56], [-3.493, 4.469, 20.574], [-0.248, 4.469, 20.567], [-9.966, 4.469, 20.555], [-6.731, 5.998, 21.429], [-3.491, 5.997, 21.433], [-0.248, 5.996, 21.432], [-9.967, 5.998, 21.42], [-6.732, 2.944, 21.426], [-3.491, 2.942, 21.432], [-0.248, 2.942, 21.432], [-9.967, 2.943, 21.42], [-5.113, 4.468, 22.306], [-1.871, 4.469, 22.306], [-11.585, 4.47, 22.302], [-8.348, 4.468, 22.3], [-5.114, 1.419, 22.306], [-1.87, 1.415, 22.306], [-11.584, 1.415, 22.299], [-8.348, 1.418, 22.3], [-6.731, 5.998, 23.184], [-3.493, 5.996, 23.176], [-0.248, 5.995, 23.178], [-9.965, 5.997, 23.168], [-6.731, 2.945, 23.18], [-3.491, 2.943, 23.175], [-0.249, 2.94, 23.178], [-9.968, 2.943, 23.167], [-6.731, 4.468, 24.047], [-3.491, 4.467, 24.036], [-0.248, 4.47, 24.042], [-9.968, 4.467, 24.03], [-6.73, 1.423, 24.045], [-3.49, 1.419, 24.036], [-0.248, 1.411, 24.042], [-9.968, 1.419, 24.03]]}}], "notes_on_the_results": {"notes": ["at electron barriers under 0.11 eV the Fermi level is inside r²SCAN's own conduction band, whose electrons may hold the barrier up", "the search could add or remove atoms at the chemical potentials given, as if from a reservoir, and the interface energy includes what that gained; had the two crystals been their only source, with pure elements left over, the same cells would give 3.46 J/m², or less if those elements reacted in turn"]}, "run_times": ["structure search with the learned potential PET-MAD, 4 runs (141 to 211 atoms): 669 to 1,102 s each on 16 vCPUs (AMD EPYC).", "r²SCAN relaxation in our DFT code (211 atoms): 431 s on 16 vCPUs (Intel Xeon).", "r²SCAN single point in our DFT code (211 atoms): 299 s on 60 vCPUs (Intel Xeon)."]}